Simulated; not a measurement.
{"formula": "CuMn3Sn2S8", "space_group": "R3m", "property": "relaxed structure and formation energy", "method": {"name": "r²SCAN", "program": "dft", "known_error": "On magnetic metals in our tests, it missed measured formation enthalpies by 0.08 eV per atom and volumes by 2% on average. Its competing phases and elements may have used any of our builds. Put on one zero, their energies agreed within 0.13 meV per atom in nine of ten, but about one magnetic run in fifty ended in another state."}, "notes": ["A learned potential took the relaxation's first steps, and DFT finished it. No distortion of lower symmetry was looked for, except any that an order of spins or orbitals brings, so the crystal may be unstable against one.", "The values with spin–orbit coupling rest on a further run, with no atom moved and the spins started along c. All the others leave it out.", "The hull is built from a list of measured and predicted phases of these elements, in the same method. Most of those were relaxed by a learned potential and then loosely by DFT, which in a few left the potential's cell as it was.", "In our tests the cohesive energies of 22 transition metals missed by 0.4 eV per atom on average, and a compound carries its elements' errors in proportion.", "The states at the Fermi level are averaged over about 0.1 eV.", "A label such as Sn1 counts that element's sites, in the structure's order.", "Our list of phases has no other structure of this formula, so none was compared.", "Without a U, r²SCAN can turn an insulating sulfide or selenide with moments into a metal, as r²SCAN did GaV₄S₈ in our tests, though most such metals had no gap in HSE06 either.", "r²SCAN can give a metal moments that are too large, or that the real one lacks, and can choose the wrong order."], "values": {"formation_energy_eV_per_atom": -0.69, "energy_above_hull_meV_per_atom": 57, "cohesive_energy_eV_per_atom": 3.81, "band_gap_eV": 0.0, "states_at_fermi_level_per_eV_per_atom": 0.34, "unenhanced_sommerfeld_coefficient_mJ_per_K2_per_mol_of_atoms": 0.79, "density_g_per_cm3": 4.26, "volume_Å3_per_atom": 20.13, "magnetic_order": "antiferromagnetic", "kind_of_order_is_decided_in_this_method": true, "net_moment_μB_per_formula_unit": 0.0, "formation_energy_with_spin_orbit_eV_per_atom": -0.687, "band_gap_with_spin_orbit_eV": 0.0, "states_at_fermi_level_with_spin_orbit_per_eV_per_atom": 0.34, "dimensions_of_bonding": 3, "is_polar": true, "nearest_neighbours_Å": {"Cu–S": 2.28, "Mn–S": 2.43, "Sn–S": 2.44}, "neighbours": {"Cu": "4 S (1 at 2.28 and 3 at 2.31 Å) [CuS₄ tetrahedron]", "Mn": "6 S at 2.43 to 2.59 Å [MnS₆ octahedron, angles 79 to 94°]", "Sn1": "6 S (3 at 2.52 and 3 at 2.64 Å) [SnS₆ octahedron, angles 81 to 94°]", "Sn2": "4 S (1 at 2.44 and 3 at 2.46 Å) [SnS₄ tetrahedron, angles 103 to 115°]", "S1": "1 Cu at 2.28 Å and 3 Mn at 2.43 Å", "S2": "1 Sn at 2.44 Å and 3 Mn at 2.55 Å", "S3": "2 Sn at 2.46 and 2.64 Å and 2 Mn at 2.59 Å", "S4": "1 Cu at 2.31 Å, 2 Mn at 2.50 Å and 1 Sn at 2.52 Å"}, "shortest_distances_of_other_pairs_Å": {"Mn–Mn": 3.36, "Mn–Sn": 3.5}, "lowest_mixture_of_other_formulas": [{"formula": "Cu2MnSn3S8", "space_group": "R-3m", "share_of_atoms": 0.333, "formation_energy_eV_per_atom": -0.57, "structure_is_from": "the Materials Project"}, {"formula": "MnS", "space_group": "F-43m", "share_of_atoms": 0.286, "formation_energy_eV_per_atom": -1.12, "structure_is_from": "the Materials Project"}, {"formula": "SnS2", "space_group": "P-3m1", "share_of_atoms": 0.214, "formation_energy_eV_per_atom": -0.492, "structure_is_from": "the Materials Project"}, {"formula": "CuMn2S4", "space_group": "Fd-3m", "share_of_atoms": 0.167, "formation_energy_eV_per_atom": -0.788, "structure_is_by_analogy": true}], "energy_above_that_mixture_meV_per_atom": 57}, "structure": {"cell": {"a": 7.301, "c": 18.316}, "sites": [["Cu", "3a", 0, 0, 0], ["Mn", "9b", 0.1535, 0.8465, 0.204], ["Sn", "3a", 0, 0, 0.363], ["Sn", "3a", 0, 0, 0.734], ["S", "3a", 0, 0, 0.1245], ["S", "3a", 0, 0, 0.6009], ["S", "9b", 0.1569, 0.8431, 0.4577], ["S", "9b", 0.1692, 0.8308, 0.9519]], "relaxed_in": "r²SCAN", "before_relaxation": {"source": "a calculated one from the Alexandria database", "space_group": "R3m", "cell": {"a": 7.211, "c": 18.679}, "sites": [["Cu", "3a", 0, 0, 0], ["Mn", "9b", 0.1587, 0.8413, 0.2043], ["Sn", "3a", 0, 0, 0.3666], ["Sn", "3a", 0, 0, 0.7369], ["S", "3a", 0, 0, 0.1264], ["S", "3a", 0, 0, 0.5976], ["S", "9b", 0.1538, 0.8462, 0.4679], ["S", "9b", 0.1712, 0.8288, 0.9465]]}}, "notes_on_the_results": {"notes": ["Through its 4 S, Cu shares corners with 9 Mn and 3 Sn. Through its 6 S, Mn shares edges with 4 Mn and 2 Sn, and corners with 3 Cu and 3 Sn. Through its 6 S, Sn1 shares edges with 6 Mn, and corners with 3 Cu and 3 Sn (Sn–S–Sn 114°). Through its 4 S, Sn2 shares corners with 9 Mn and 3 Sn (Sn–S–Sn 114°).", "The formation energy is relative to fcc Cu, antiferromagnetic δ-Mn (lower in r²SCAN than its usual form), grey Sn and orthorhombic S₈.", "The MnS in the mixture lies 45 meV per atom below its usual form, which is in space group Fm-3m (COD 9008675).", "In its magnetic order, a distortion strains the crystal by up to 0.3% and shifts atoms by up to 0.03 Å, which is averaged out in the structure that is given. Before that averaging, 2/3 of Mn has 6 S at 2.43 to 2.61 Å and 1/3 has 6 S at 2.42 to 2.60 Å."]}, "run_times": {"relaxation_and_ground_state": ["The learned potential PET-OMat, first guess at the structure, which DFT may not use (14 atoms): 7 s on 4 vCPUs (AMD EPYC).", "r²SCAN single point (14 atoms, 50 k-points, spin-polarised): 21 s on 4 vCPUs (AMD EPYC).", "r²SCAN single point, 17 runs (spin-polarised): from 13 s (14 atoms, 196 k-points, light settings) to 72 s (28 atoms, 216 k-points) on 16 vCPUs (AMD EPYC), summing to 9.9 min.", "r²SCAN relaxation, 2 runs (spin-polarised): 38 s (14 atoms, 162 k-points, 9 steps) and 76 s (28 atoms, 72 k-points, 8 steps) on 16 vCPUs (AMD EPYC).", "r²SCAN single point with band energies (28 atoms, 216 k-points, bands at 148 k-points, spin-polarised): 3.8 min on 16 vCPUs (AMD EPYC).", "r²SCAN single point with density of states (28 atoms, 32 k-points, 256-point k-mesh for the density of states, spin-polarised): 69 s on 16 vCPUs (AMD EPYC).", "r²SCAN+SOC single point with density of states (28 atoms, 32 k-points, 256-point k-mesh for the density of states): 3.6 min on 16 vCPUs (AMD EPYC).", "Together these used 5.5 vCPU-hours."]}}